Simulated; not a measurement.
{"film": "amorphous InGaZnO₄ (cooled at 3 K/ps)", "defect": "a doubly ionised oxygen vacancy", "series": "Oxygen vacancies in whole cells of amorphous In–Ga–Zn oxides, from film to film", "method": "Plane-wave PAW DFT in our DFT code, at the one k-point (¼, ¼, ¼) and at the film's own fixed lattice. r²SCAN found the structures, with the middle of a smooth cutoff at 330 eV in the searches and then at 540 eV. HSE06, DD-PBE0 and HISS are single points at those structures, at 510 eV. DD-PBE0 has 1/ε∞ = 0.275 of exact exchange, by the film's calculated ε∞, and HISS is a double range-separated hybrid. An even number of electrons was relaxed without spin, and then tested for a lower magnetic state in r²SCAN, but not in the hybrids. \"HSE06, relaxed\" has each structure converged again in HSE06. The search alone was at the k-point (½, ½, ½). A site is named by the metals about its O in the perfect film. A vacancy's site is the O's place that is left over when all O are matched to those by the least movement. The vacancy was relaxed at every O, and again with each near O halfway into it. Further starts came from a learned potential, which relaxed nine hard shakes at every O, and annealed the 16 lowest sites for 16 ps at up to 900 K. The neutral vacancy was relaxed at every O and about the lowest ionised forms, with metals drawn together, but had no anneal of its own, which may raise the level. A neutral form counts only if it keeps its electrons, though one that gives them to the conduction band may lie lower. A minimum or a hop wasn't kept if its atoms that move over 0.5 Å (16 or more, for a neutral form) form a chain across the cell, and so join their own images. A glass can relax for good when it's disturbed. So at low or limiting minima the defect was undone and the film relaxed, and any gain of over 0.05 eV was added back there, and at each minimum that is nearer to that film than to the first. That test can miss a gain, so a low site may still owe some of its depth to one. It can also find a gain that a form hadn't taken, which puts that form too high. A vacancy's O was put back in its own place and in other holes, 24 of them for the lowest sites. A minimum's chain across the cell was counted from the first film. But once the search had ended, up to two refused minima of charge +2 were tested further, if they lay over 0.05 eV under the lowest and had no chain as counted from a film that had relaxed for good. Each was kept if it stayed that low after more tests for a gain, and also after allowing for its change against plain vacancies in a cell four times as large. A gain that those tests found was also added back at any kept minimum that is nearer to its film than to every earlier one. The table's energies are r²SCAN single points at 540 eV on the search's structures. An O's lowest minimum may also be one that the search for hops came upon, and the low sites were searched hardest. The cell's lowest were relaxed again at 540 eV. A linear fit of ours, of the hybrids' energies to interatomic distances, then picked any further minima of charge +2 that a hybrid might put under the lowest, and up to three of those were converged too. One was passed over if it lay in another relaxed film, or if its own or a neighbour's undoing showed a gain in r²SCAN, or by that fit one of over half its depth in a hybrid. No value is the fit's. A formation energy has the Fermi level at the same method's conduction edge, with the atoms at rest, counts O from ½O₂ and H from ½H₂, and has Kumagai and Oba's correction for a charge's images, as the mean over the cell's converged structures at that charge. The level is the Fermi level at which the lowest forms that were found at the two charges tie, wherever they lie in the cell. It's counted from that edge, so one in the gap is negative. Lengths, charges and harmonic wavenumbers are r²SCAN's. In, Ga and Zn count as bonded to O within 2.65, 2.35 and 2.5 Å, and to H within 2.45, 2.2 and 2.25. A bond to O is broken or made if it passes that by 0.15 Å on both sides.", "film's_making": "The film is modelled by 8 cubic, periodic and stoichiometric cells of 168 atoms, with no surface and no hydrogen of their own. A learned potential cooled each from a melt, at 3 K/ps from 1,900 to 700 K, at no pressure. r²SCAN relaxed the cells to zero pressure, though a cube keeps a shear stress of about 1 GPa, and aged them: it put a vacancy (neutral, and +2) or a proton at each O, or a hydride beside each metal atom, relaxed, undid that and relaxed again, and kept any form that was over 0.04 eV lower with no O–O or metal–metal bond. A wider search can still find lower ones. A sputtered or ALD film isn't made so, and its structure may differ.", "known_errors": "In six cells of different compositions, r²SCAN's search for the ionised vacancy went on with more starts at every O, about 65% more hops and a longer anneal at 1,000 K, which lowered the lowest site in two, by 0.05 and 0.15 eV (2 and 10% of the long-range barrier). None of those cells was of lowered density. A minimum that is nearer to several relaxed films than to the first takes the greatest of their gains, which may be too much. At the search's own sites every method takes r²SCAN's gain, which the lowest has in about a third of the cells. Some of a site's depth in a hybrid may be a gain of the film's that r²SCAN lacks. The remaining tests were of defects at single sites in such films. Forms in five compositions were relaxed again in cells eight times as large, in r²SCAN at the lower cutoff and with no new search. Some bare vacancies then gave their electrons to the band, and fell by 0.4 to 1.5 eV (30% of r²SCAN's gap or more), so the small cell can hold forms that a film wouldn't. They were all three neutral ones whose filled level lay within 0.3 eV of the conduction edge, three of 13 from there to 0.7, and seven of nine at +1 within 0.6, but none of 13 deeper forms. With electrons kept at the defect, 39 levels moved by 0.05 eV (root mean square; 4% of that gap), and 81 formation energies by 0.06, but 20 others, in which more than five atoms move over 0.5 Å, by 0.18 (15%). At the same structures, 16 r²SCAN levels differed in VASP by 0.04 eV, and 40 formation energies by 0.07 (root mean squares; 3 and 5% of the gap). From each method's conduction edge, 29 levels lay on average 0.57 eV higher in r²SCAN than in the RPA with G₀W₀'s edge, and 0.40 higher in HSE06 (19 and 14% of G₀W₀'s gap). DD-PBE0's and HISS's differed from the RPA's by 2 and 5% of it (root mean squares), though their gaps are 17% wider.", "lab_check": "We found no measured thermodynamic level or formation energy of this defect in an amorphous film, so those and their trends with composition are unchecked. In crystalline ZnO, each method makes the vacancy deep, with no stable +1 charge, as is observed. Its filled level's depth there was 32% (1.0 eV) less than its absorption peak's energy in HSE06, which misses our bar of 0.8 eV, and 9 to 11% less in DD-PBE0 and HISS. With no bar set, 53 neutral vacancies' filled levels in amorphous InGaZnO₄ were compared with the mean optical depths of states in two sorts of transistor, which were put down to vacancies only by comparison with DFT. On average HSE06's were 17 and 31% too shallow, DD-PBE0's 36 and 13% too deep, and HISS's within 15%. HSE06's gap of amorphous InGaZnO₄ is 21% under measured ones, and DD-PBE0's and HISS's are 8 to 9% over.", "cell": {"name": "cell 7", "atoms": "In24 Ga24 Zn24 O96", "side_Å": 12.9, "film's_density_g/cm³": 5.88, "defects_per_cm³": "5e+20"}, "table_in_r²SCAN": {"columns": "the O that was taken out and its metals; after a plain relaxation, the O whose place is vacant, the furthest move of an atom in Å and the energy; and the energy of the lowest minimum that was found with the first O's place vacant. Energies are in eV, over the table's lowest.", "rows": ["72 GaZn2 72 1.0 1.87 1.37", "73 In2Ga 73 1.4 1.64 1.64", "74 In2GaZn 74 0.6 1.21 1.21", "75 In3 75 0.4 1.85 1.85", "76 In2Zn2 76 0.6 1.21 1.21", "77 In2Ga 77 0.6 2.66 2.17", "78 InGaZn 78 0.7 1.46 1.44", "79 In3Zn 79 0.5 1.30 1.03", "80 Ga2Zn 80 1.0 1.67 1.67", "81 InGaZn2 81 1.0 1.14 1.14", "82 In2GaZn 82 1.2 0.05 0.00", "83 In4 83 1.0 1.42 1.42", "84 GaZn2 84 0.7 0.62 0.62", "85 InGaZn 85 0.9 1.38 1.38", "86 InGaZn 86 1.4 1.92 1.92", "87 Ga2Zn2 87 0.7 2.34 1.70", "88 In2Ga 88 1.1 1.29 1.29", "89 InGaZn2 89 1.0 1.43 1.43", "90 In3Ga 90 1.0 1.11 1.11", "91 GaZn2 91 1.1 1.01 1.01", "92 InGa2 92 0.7 2.54 2.54", "93 InZn3 93 1.1 0.52 0.52", "94 InGa2Zn 132 2.7 0.11 none", "95 In4Zn 95 0.5 1.85 1.25", "96 In2Zn2 96 0.4 2.45 2.45", "97 GaZn2 97 0.9 1.28 1.06", "98 In2Zn 98 0.5 1.64 1.35", "99 In3Zn 132 2.7 0.11 1.57", "100 InGa2Zn 123 1.7 0.51 0.87", "101 In2Ga 101 0.8 0.53 0.53", "102 In2Ga2 102 0.8 1.67 1.67", "103 In2Ga 103 0.8 0.89 0.63", "104 In3Zn 132 2.6 0.11 2.07", "105 In2Ga 105 0.8 1.86 1.72", "106 GaZn3 106 0.9 1.31 1.31", "107 In3Ga 111 1.5 1.20 none", "108 InZn3 108 0.9 1.34 1.05", "109 In3Ga 109 1.2 1.46 1.44", "110 InGa2 110 1.0 1.70 1.66", "111 InGaZn2 111 0.7 0.70 0.27", "112 In2Ga 112 0.5 1.62 1.10", "113 InGa2 113 1.2 1.39 1.11", "114 In3Zn 114 0.7 0.54 0.54", "115 In2Zn2 115 0.7 1.52 1.52", "116 InGaZn 116 1.3 1.24 0.47", "117 Ga2Zn 117 1.3 1.20 0.17", "118 GaZn2 118 0.7 1.99 1.66", "119 InGa2Zn 119 1.2 2.28 1.09", "120 InZn3 120 1.1 0.54 0.54", "121 In2Ga 121 0.7 2.49 2.19", "122 InGa2 122 1.0 1.11 1.11", "123 GaZn3 123 1.5 0.51 0.23", "124 In2Ga 124 0.9 1.88 1.88", "125 GaZn2 116 1.8 1.21 1.70", "126 In3Ga 126 0.9 1.50 1.13", "127 InGaZn2 127 1.3 2.25 2.25", "128 InGaZn2 128 0.8 2.06 2.06", "129 InGa2 129 1.4 1.64 1.64", "130 Ga2Zn 130 1.1 1.60 1.60", "131 InGa2Zn 82 1.4 0.05 0.52", "132 In2Ga 132 0.4 0.11 0.05", "133 InGa3 133 1.1 1.50 1.49", "134 In2Zn 134 0.9 1.66 1.66", "135 InGa 135 1.1 1.21 1.00", "136 InGa2Zn 82 2.5 0.05 none", "137 InGaZn2 137 0.8 1.95 1.95", "138 GaZn2 138 0.8 1.31 0.05", "139 InGaZn 139 1.8 2.48 2.48", "140 InGa2 140 0.9 3.15 3.01", "141 In2Zn2 141 0.5 2.00 1.87", "142 InGaZn 142 0.7 1.61 1.01", "143 InGa2 143 0.7 2.24 2.24", "144 In2Zn2 144 1.1 2.08 2.00", "145 In2GaZn 145 0.8 1.71 1.71", "146 InZn3 146 0.8 1.25 1.25", "147 InGaZn2 111 1.5 0.28 0.37", "148 In3Zn 148 1.0 2.36 2.32", "149 In3Zn 149 0.6 1.59 1.59", "150 InGaZn 132 2.8 0.11 0.53", "151 InGa2Zn 132 2.2 0.62 none", "152 In2Ga 152 1.5 1.55 1.47", "153 In2GaZn 153 1.1 1.93 1.93", "154 In2Ga 154 1.2 0.26 0.14", "155 InGa2 155 1.2 1.03 1.03", "156 InZn3 156 1.3 1.39 1.36", "157 Ga2Zn 157 1.2 2.69 2.69", "158 Ga3 158 1.6 1.21 1.21", "159 Ga3 159 1.0 0.99 0.99", "160 InGaZn 160 0.9 2.49 1.47", "161 InZn2 161 1.0 0.96 0.79", "162 InGaZn 162 0.7 1.11 0.93", "163 InGaZn2 163 1.6 1.30 1.30", "164 InGa3 164 0.7 1.12 0.71", "165 In3Ga 165 1.7 0.85 0.85", "166 Ga2Zn 166 1.0 2.15 2.15", "167 In2GaZn 82 2.5 0.05 none"], "after_a_plain_relaxation": {"mean_eV": 1.37, "standard_deviation_eV": 0.7, "mean_by_metals_eV": {"InGa2Zn": "0.60 at 6 sites", "In2GaZn": "0.99 at 5 sites", "In3Zn": "1.00 at 6 sites", "InZn3": "1.01 at 5 sites", "In3Ga": "1.23 at 5 sites", "GaZn2": "1.33 at 7 sites", "InGaZn2": "1.39 at 8 sites", "In2Ga": "1.40 at 12 sites", "InGaZn": "1.53 at 9 sites", "InGa2": "1.85 at 8 sites", "In2Zn2": "1.85 at 5 sites", "Ga2Zn": "1.86 at 5 sites"}}}, "cell's_gap_eV": {"r²SCAN": 1.55, "HSE06": 2.64, "DD-PBE0": 3.58, "HISS": 3.56, "HSE06, relaxed": 2.7}, "lowest_at_charge_+2": [{"site": "O 82 (In2GaZn)", "its_metals_in_the_perfect_film_(and_how_many_O_each_has)": "Ga at 1.95 Å (5 O), In at 2.11 Å (4 O), Zn at 2.21 Å (5 O), In at 2.29 Å (7 O)", "film's_change": {"furthest_move": "O by 1.22 Å", "move_over_0.5_Å": "1 O and 2 Zn", "bonds_broken": "1 Ga–O and 3 Zn–O", "bonds_made": "1 In–O and 2 Zn–O"}, "atoms_within_3.5_Å_xyz": "O 0.48 -1.18 0.65; In 1.97 -0.44 -0.67; Ga -0.18 -0.57 2.21; In -0.75 -2.06 -0.92; O 1.07 1.07 -2.04; Zn -0.76 1.93 -1.57; O -1.61 0.59 2.21; O -2.49 -1.60 0.28; O 1.31 -2.07 -1.73; O -1.83 -0.83 -2.25; O -2.37 1.75 -0.67; O 0.61 2.48 1.71; O 3.03 0.76 0.58; In -3.37 -0.01 -0.93", "formation_energy_eV": {"r²SCAN": 2.51, "HSE06": 2.7, "DD-PBE0": 3.53, "HISS": 3.59, "HSE06, relaxed": 2.78}}, {"site": "O 82 (In2GaZn)", "its_metals_in_the_perfect_film_(and_how_many_O_each_has)": "Ga at 1.95 Å (5 O), In at 2.11 Å (4 O), Zn at 2.21 Å (5 O), In at 2.29 Å (7 O)", "film's_change": {"furthest_move": "O by 1.20 Å", "move_over_0.5_Å": "1 O", "bonds_broken": "1 Ga–O and 1 Zn–O", "bonds_made": "1 In–O and 1 Zn–O"}, "atoms_within_3.5_Å_xyz": "O 0.51 -1.19 0.65; In 1.98 -0.44 -0.69; Ga -0.18 -0.54 2.18; In -0.74 -2.07 -0.88; O 1.04 1.06 -2.05; Zn -0.74 1.94 -1.63; O -1.59 0.63 2.07; O -1.78 -0.83 -2.22; O -2.52 -1.59 0.23; O 1.31 -2.09 -1.72; O 3.00 0.79 0.57; O 0.62 2.56 1.73; O -2.55 1.99 -1.05", "formation_energy_eV": {"r²SCAN": 2.56, "HSE06": 2.75, "DD-PBE0": 3.58, "HISS": 3.65, "HSE06, relaxed": 2.83}}, {"site": "O 138 (GaZn2)", "its_metals_in_the_perfect_film_(and_how_many_O_each_has)": "Ga at 1.83 Å (4 O), Zn at 1.88 Å (4 O), Zn at 2.02 Å (4 O)", "film's_change": {"furthest_move": "Zn by 1.45 Å", "move_over_0.5_Å": "4 Zn, 7 O, 3 Ga and 1 In", "bonds_broken": "3 Ga–O and 5 Zn–O", "bonds_made": "1 In–O, 2 Ga–O and 7 Zn–O"}, "atoms_within_3.5_Å_xyz": "O 0.29 -1.61 0.04; Zn -1.44 -1.30 0.84; Ga 1.77 -1.25 1.04; O -1.72 0.11 2.24; O 1.51 -0.18 2.54; Zn 0.48 2.42 1.66; O -1.72 1.81 -1.82; O 1.72 0.23 -2.74; O -2.92 -1.49 -0.35; In 0.03 1.45 -2.98; O 2.25 2.22 1.08; Zn 0.17 -3.18 -1.09; O 3.35 -0.67 0.23", "formation_energy_eV": {"r²SCAN": 2.56, "HSE06": 2.67, "DD-PBE0": 3.45, "HISS": 3.38, "HSE06, relaxed": 2.77}}, {"site": "O 132 (In2Ga)", "its_metals_in_the_perfect_film_(and_how_many_O_each_has)": "Ga at 1.91 Å (5 O), In at 2.11 Å (6 O), In at 2.18 Å (6 O)", "film's_change": {"furthest_move": "Zn by 1.47 Å", "move_over_0.5_Å": "3 Zn, 1 In and 7 O", "bonds_broken": "1 In–O and 3 Zn–O", "bonds_made": "2 In–O, 1 Ga–O and 5 Zn–O"}, "atoms_within_3.5_Å_xyz": "O 0.58 0.98 1.97; Ga -0.19 -0.74 2.18; In -0.67 0.06 -2.33; O 0.48 -1.80 -1.55; In -0.36 2.33 0.60; O -1.64 -1.53 1.34; O -1.21 1.91 -1.33; O 1.15 -1.83 1.76; O -2.27 -0.95 -1.35; In -1.07 -2.62 -0.39; Zn 2.55 1.12 0.82; O 2.90 -0.37 -0.39; O -2.27 1.56 1.13; O 1.59 2.56 -0.19; In 2.08 -2.35 -0.11; Zn -3.15 -0.04 0.21; O 1.19 0.84 -2.85", "formation_energy_eV": {"r²SCAN": 2.59, "HSE06": 2.83, "DD-PBE0": 3.69, "HISS": 3.94, "HSE06, relaxed": 2.94}}], "lowest_at_charge_0,_from_216_starts": [{"site": "O 135 (InGa)", "trapped_electrons": {"of_the_highest_filled_level": "Ga with 3 O has 18% (and gains 0.58 e), In with 4 O has 16% (and gains 0.55 e)", "closest_of_those_metals": "Ga–In at 2.67 Å, against 3.32 in the perfect film"}, "film's_change": {"furthest_move": "O by 0.59 Å", "move_over_0.5_Å": "1 O"}, "atoms_within_3.5_Å_xyz": "Ga -0.06 1.40 0.63; In -1.67 -0.62 -0.06; O 1.86 1.44 0.28; O -0.75 -2.48 0.67; Zn 0.66 -2.00 2.03; O -0.85 2.87 -0.19; O -0.36 -0.64 2.92; O 0.51 2.02 2.32; O 0.78 -2.19 -2.14; Ga 2.81 0.92 -1.15; O 1.89 0.59 -2.70; O -3.01 0.93 -1.44", "formation_energy_eV": {"r²SCAN": 2.57, "HSE06": 2.36, "DD-PBE0": 2.4, "HISS": 2.68, "HSE06, relaxed": 2.38}}, {"site": "O 93 (InZn3)", "trapped_electrons": {"of_the_highest_filled_level": "In with 4 O has 24% (and gains 0.71 e), Zn with 3 O has 20% (and gains 0.41 e)", "closest_of_those_metals": "In–Zn at 2.69 Å, against 3.48 in the perfect film"}, "film's_change": {"furthest_move": "Zn by 0.60 Å", "move_over_0.5_Å": "1 Zn", "bonds_made": "2 Zn–O"}, "atoms_within_3.5_Å_xyz": "Zn 1.33 -0.38 -0.69; In 0.35 0.60 1.62; Zn -0.72 -2.54 -0.41; O 0.88 0.80 -2.40; Zn -0.63 1.96 -1.77; O 1.20 -2.51 -1.06; O -2.45 -1.75 0.05; O -1.57 2.69 -0.27; O -1.62 0.10 2.68; O -0.95 -1.95 -2.48; O 0.74 -0.92 3.08; O 3.23 -0.46 -0.54; Zn -3.05 -0.22 -1.27; Zn -2.98 -0.46 1.50; O -2.09 0.80 -2.64; O -0.19 2.64 2.25", "formation_energy_eV": {"r²SCAN": 3.01, "HSE06": 2.79, "DD-PBE0": 2.83, "HISS": 3.13, "HSE06, relaxed": 2.79}}], "level_(+2/0)_from_the_conduction_edge_eV": {"r²SCAN": 0.03, "HSE06": -0.15, "DD-PBE0": -0.53, "HISS": -0.35, "HSE06, relaxed": -0.2}, "methods_agree_on_its_sign": false, "notes": ["The defect was undone at 55 minima of charge +2, and the film gained under 0.05 eV at each."], "run_times": ["rough r²SCAN relaxations of a search, in our DFT code, 95 runs (167 to 168 atoms): 80 to 607 s each on 8 vCPUs (AMD EPYC, Intel Xeon).", "relaxations with a learned potential, and not DFT, 2 runs (167 atoms): 119 to 121 s each on one shared H100.", "anneals by molecular dynamics, and relaxations with a learned potential, and not DFT, 2 runs (167 atoms): 322 to 353 s each on one shared H100.", "r²SCAN single points at the search's sites, with the search for lower states, in our DFT code, 6 runs (167 atoms): 70 to 110 s each on one H200.", "rough r²SCAN relaxations of a search, in our DFT code, 26 runs (167 atoms): 26 to 61 s each on one H200.", "rough r²SCAN relaxations of a search, in our DFT code (167 atoms): 38 s on one H100.", "r²SCAN relaxation and single point, in our DFT code, 9 runs (167 atoms): 13 to 21 s each on one H200.", "single points in HSE06, DD-PBE0, HISS, with the search for lower states, in our DFT code, 21 runs (167 to 168 atoms): 36 to 81 s each on one H200.", "HSE06 relaxation and single point, in our DFT code, 9 runs (167 to 168 atoms): 19 to 35 s each on one H200.", "r²SCAN relaxation and single point, in our DFT code (168 atoms): 175 s on 8 vCPUs (AMD EPYC).", "single points in r²SCAN, HSE06, DD-PBE0, HISS, with the search for lower states, in our DFT code (168 atoms): 124 s on one H200.", "single points in HSE06, with the search for lower states, in our DFT code (168 atoms): 36 s on one H200.", "the whole cell's rough r²SCAN force constants, by finite differences, in our DFT code, 18 runs (167 atoms): 112 to 161 s each on one H200.", "HSE06 relaxation and single point, in our DFT code (167 atoms): 28 s on one H100.", "r²SCAN saddle search and single point, in our DFT code, 10 runs (167 atoms): 13 to 22 s each on one H200.", "HSE06 saddle search and single point, in our DFT code, 10 runs (167 atoms): 25 to 36 s each on one H200.", "r²SCAN saddle search and single point, in our DFT code (167 atoms): 17 s on one H100.", "the whole cell's rough r²SCAN force constants, by finite differences, in our DFT code (167 atoms): 135 s on one H100.", "the molecule O₂ in each method, in our DFT code (2 atoms): 256 s on 8 vCPUs (AMD EPYC)."]}